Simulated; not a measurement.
{"formula": "V5NiRu6", "space_group": "Immm", "property": "plasma frequency and Fermi velocity", "method": {"name": "r²SCAN", "program": "The DFT code and BoltzTraP2 26.3.1", "known_error": "In our tests on 28 metals, its plasma frequencies missed the measured ones by 13% in the median and were mostly too high, most of all in the magnets Fe and FeSn, at 1.7 and 2.6 times the measured."}, "notes": ["BoltzTraP2 interpolated the bands from 4232 irreducible k-points. The sums over the Fermi surface are at 300 K, without spin–orbit coupling. The plasma frequency is Drude's, unscreened. All electrons are taken to have one mean free path λ, which isn't calculated. Correlations that make electrons heavier are left out.", "These are the figures of the magnetic order that is given, and can change much with that order."], "caution": "The crystal's structure or ground state is in some doubt; see the notes after the results.", "values": {"plasma_frequency_eV": 3.17, "rms_fermi_velocity_1e5_m_per_s": 2.54, "resistivity_times_mean_free_path_1e-16_ohm_m2": 14.4, "lowest_plasma_frequency_eV": 2.9, "highest_plasma_frequency_eV": 3.31, "resistivity_times_mean_free_path_along_best_axis_1e-16_ohm_m2": 12.8, "resistivity_times_mean_free_path_along_worst_axis_1e-16_ohm_m2": 18.2, "spin_polarisation_of_current_percent": 33}, "structure": {"cell": {"a": 4.201, "b": 5.996, "c": 12.545}, "sites": [["V", "2a", 0, 0, 0], ["V", "4i", 0, 0, 0.3451], ["V", "4j", 0.5, 0, 0.1692], ["Ni", "2d", 0.5, 0, 0.5], ["Ru", "4h", 0, 0.2595, 0.5], ["Ru", "8l", 0, 0.2448, 0.1699]], "relaxed_in": "r²SCAN", "starting_structure": "a calculated one from the Alexandria database"}, "ground_state": {"method": "r²SCAN", "program": "dft", "energy_above_hull_meV_per_atom": 30, "magnetic_order": "ferrimagnetic"}, "notes_on_the_results": {"notes": ["The plasma frequency is 3.31 eV along a, 3.29 along b and 2.90 along c, with a root mean square of 3.17.", "The resistivity times λ is 12.8 × 10⁻¹⁶ Ω m² along b, 13.3 along a and 18.2 along c, with a harmonic mean of 14.4.", "The mean plasma frequency is 2.58 eV for the majority spin and 1.84 eV for the minority spin, which add in squares. In these sums the two spins have 0.65 and 0.14 states per eV and atom, with root-mean-square velocities of 2.28 and 3.46 × 10⁵ m/s. With one relaxation time, the current's spin polarisation is 33%, in favour of the majority spin.", "The remaining notes are on the crystal's structure and ground state.", "DFT often gives a metal weak moments that the real one lacks, so this one's may not be real."]}, "run_times": {"this_property": ["r²SCAN single point with band energies, 21 runs (12 atoms, 540 k-points, spin-polarised): from 25 s (bands at 93 k-points) to 47 s (bands at 320 k-points) on 16 vCPUs (AMD EPYC), summing to 13 min.", "BoltzTraP2, band interpolation and Boltzmann transport, 4 runs (12 atoms, 21 bands): from 6 s (93 irreducible k-points) to 17 s (1,513 irreducible k-points) on 4 vCPUs (AMD EPYC), summing to 39 s.", "BoltzTraP2, band interpolation and Boltzmann transport (12 atoms, 21 bands, 4,232 irreducible k-points): 63 s on 32 vCPUs (AMD EPYC).", "Together these used 4.2 vCPU-hours."]}}